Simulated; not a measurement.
{"formula": "Ti2FeCoIr2Ga2", "space_group": "P-4m2", "property": "Bader charges", "method": {"name": "r²SCAN, with Bader's analysis of the density", "program": "our DFT code", "known_error": "In our tests on over 100 crystals, our DFT code's and VASP's mean charges of an element differed by 0.01 e in the median, and by about 0.3 e at most, in perchlorates, where our DFT code's match a calculation with all the electrons."}, "notes": ["A Bader charge is not an oxidation state: in a salt it's usually smaller, and in an alloy it also counts how the atoms share the space.", "Our own script averages the atoms' charges, and gives any maximum of the density on a bond between two like atoms of a non-metal or metalloid to those atoms.", "Electrons between the atoms, as in an electride, count as an atom's unless the density has a maximum there.", "The values leave out spin–orbit coupling.", "The remaining notes are on the crystal's structure and ground state.", "r²SCAN puts the magnetic metals Cr, Fe and Co too low in energy beside many of their compounds, so one that has been made can seem unstable, most of all where that element is among its competing phases.", "r²SCAN can give a metal moments that are too large, or that the real one lacks, and can choose the wrong order."], "structure": {"cell": {"a": 4.227, "c": 5.985}, "sites": [["Ti", "2g", 0, 0.5, 0.2488], ["Fe", "1a", 0, 0, 0], ["Co", "1c", 0.5, 0.5, 0.5], ["Ir", "1b", 0.5, 0.5, 0], ["Ir", "1d", 0, 0, 0.5], ["Ga", "2g", 0, 0.5, 0.7488]], "relaxed_in": "r²SCAN", "starting_structure": "a calculated one from the Open Quantum Materials Database"}, "values": {"mean_charges_e": {"Ti": 1.49, "Fe": -0.18, "Co": -0.19, "Ir": -1.71, "Ga": 0.4}, "mean_basin_volumes_Å3": {"Ti": 8.8, "Fe": 12.6, "Co": 12.4, "Ir": 20.7, "Ga": 11.5}}, "ground_state": {"method": "r²SCAN", "program": "our DFT code", "energy_above_hull_meV_per_atom": 41, "magnetic_order": "antiferromagnetic"}, "run_times": {"this_property": ["Our DFT code, r²SCAN single point with Bader charges (32 atoms, 216 k-points, spin-polarised): 2.5 min on 16 vCPUs (AMD EPYC)."]}}